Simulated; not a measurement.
{"formula": "Sr8CuN2", "space_group": "C2/m", "property": "relaxed structure and formation energy", "method": {"name": "r²SCAN+rVV10", "program": "dft", "known_error": "On crystals of molecules or chains in our tests, it missed measured formation enthalpies by 0.07 eV per atom and volumes by 3% on average. Its competing phases and elements may have used any of our builds. Put on one zero, their energies agreed within 0.13 meV per atom in nine of ten, but about one magnetic run in fifty ended in another state."}, "notes": ["A learned potential took the relaxation's first steps, and DFT finished it. No distortion of lower symmetry was looked for, except any that an order of spins or orbitals brings, so the crystal may be unstable against one.", "In our tests the cohesive energies of 22 transition metals missed by 0.4 eV per atom on average, and a compound carries its elements' errors in proportion.", "The states at the Fermi level are averaged over about 0.1 eV.", "A label such as Sr1 counts that element's sites, in the structure's order.", "The formation energy is relative to fcc Sr (ferromagnetic in r²SCAN+rVV10, unlike the real metal; the moments lower that metal by about 8 meV per Sr atom), fcc Cu and N₂ molecules."], "caution": "Some of these results are doubtful; see the notes after them.", "values": {"formation_energy_eV_per_atom": -0.266, "cohesive_energy_eV_per_atom": 2.93, "band_gap_eV": 0.0, "states_at_fermi_level_per_eV_per_atom": 0.46, "unenhanced_sommerfeld_coefficient_mJ_per_K2_per_mol_of_atoms": 1.07, "density_g_per_cm3": 2.84, "volume_Å3_per_atom": 42.14, "magnetic_order": "antiferromagnetic", "kind_of_order_is_decided_in_this_method": true, "net_moment_μB_per_formula_unit": 0.0, "dimensions_of_bonding": 1, "is_polar": false, "nearest_neighbours_Å": {"Sr–N": 2.36, "Sr–Cu": 3.03}, "neighbours": {"Sr1": "1 N at 2.36 Å and 1 Cu at 3.08 Å (N–Sr–Cu 134°)", "Sr2": "1 N at 2.36 Å", "Sr3": "1 N at 2.39 Å and 1 Cu at 3.03 Å (N–Sr–Cu 84°)", "Cu": "6 Sr (4 at 3.03 and 2 at 3.08 Å) [octahedron, angles 81 to 99°]", "N": "4 Sr (2 at 2.36 and 2 at 2.39 Å) [NSr₄ tetrahedron, angles 106 to 114°]"}, "shortest_distances_of_other_pairs_Å": {"Sr–Sr": 3.79}, "energy_above_hull_meV_per_atom": null}, "structure": {"cell": {"a": 13.192, "b": 10.454, "c": 6.722, "beta": 90.42}, "sites": [["Sr", "4i", 0.1836, 0, 0.2865], ["Sr", "4i", 0.3734, 0, 0.7427], ["Sr", "8j", 0.1187, 0.188, 0.7501], ["Cu", "2a", 0, 0, 0], ["N", "4i", 0.2029, 0, 0.6355]], "relaxed_in": "r²SCAN+rVV10", "before_relaxation": {"source": "a calculated one from the Alexandria database", "space_group": "C2/m", "cell": {"a": 14.922, "b": 8.939, "c": 7.098, "beta": 92.82}, "sites": [["Sr", "4i", 0.1644, 0, 0.3009], ["Sr", "4i", 0.3253, 0, 0.7544], ["Sr", "8j", 0.1006, 0.2176, 0.7487], ["Cu", "2a", 0, 0, 0], ["N", "4i", 0.1748, 0, 0.6372]]}}, "notes_on_the_results": {"notes": ["The energy above the hull has no value, since the competing phases weren't searched for spins that no one atom holds, which could lower them too. Nor were the elements, so the formation energy may be too low. The crystal's state without spin lies at least 145 meV per atom above the hull, by our list of measured and predicted phases in the same method, and perhaps much more.", "The crystal's relaxation moved far from the starting structure.", "The strongest bonds, judged by their lengths, form chains, and the shortest contact between those is Sr–Sr at 4.18 Å.", "The spin density's absolute value adds up to 2.54 μB per formula unit, and the moments within atomic spheres, without their signs, to 0.04. Before it's relaxed, this state lies 5.9 meV per atom below the one without spin, and 6.4 on a finer k-mesh. DFT often gives a metal weak moments that the real one lacks, so this one's may not be real.", "The Sr–Sr contact of 4.18 Å isn't counted as a bond, but is at most 5% longer than the bonds in Sr metal, so the crystal's bonding may well be three-dimensional after all."]}, "run_times": {"relaxation_and_ground_state": ["The learned potential PET-MAD, first guess at the structure, which DFT may not use (11 atoms): 15 s on 4 vCPUs (Intel Xeon).", "r²SCAN+rVV10 single point (11 atoms, 24 k-points, spin-polarised): 60 s on 4 vCPUs (Intel Xeon).", "r²SCAN+rVV10 single point, 2 runs (11 atoms, 90 k-points, light settings): 9 s and 21 s (spin-polarised) on 16 vCPUs (Intel Xeon).", "r²SCAN+rVV10 relaxation, 3 runs (11 atoms): from 8 s (90 k-points, 2 steps) to 84 s (90 k-points, 15 steps) on 16 vCPUs, summing to 2.2 min.", "r²SCAN+rVV10 single point, 21 runs: from 16 s (11 atoms, 48 k-points, light settings) to 8.7 min (22 atoms, 24 k-points, spin-polarised, light settings) on 4 vCPUs (Intel Xeon), summing to 71 min.", "r²SCAN+rVV10 single point, 4 runs (spin-polarised): from 85 s (22 atoms, 96 k-points) to 6.2 min (22 atoms, 256 k-points) on 16 vCPUs (Intel Xeon), summing to 13 min.", "r²SCAN+rVV10 relaxation (22 atoms, 96 k-points, spin-polarised, 5 steps): 3.1 min on 16 vCPUs (Intel Xeon).", "r²SCAN+rVV10 single point with band energies (22 atoms, 96 k-points, bands at 90 k-points, spin-polarised): 8.3 min on 16 vCPUs (Intel Xeon).", "Together these used 12 vCPU-hours."]}}